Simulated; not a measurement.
{"material": "amorphous SiO₂/largely crystalline HfO₂ with an oxide layer of 75% Nd and 25% Mo", "family": "dipole layers between amorphous silica and largely crystalline hafnia", "design": {"dopant": "Nd", "codopant": "Mo", "share": 25}, "added_cations_1e14_per_cm2": {"Mo": 1.81, "Nd": 5.44}, "method": "Learned potentials made this structure. NEP89 quenched the two films, and PET-MAD relaxed them, and then, with every mass set to 25 u, melted the middle of the stack at 5000 K, held it at 3200 K for 4.5 ps, cooled it to 1400 K in 9 ps and then to 100 K, and relaxed it. r²SCAN in our DFT code at 500 eV (PAW, Γ point, dipole correction) then relaxed it for up to 12 steps, towards 0.12 eV/Å. Atoms tagged 0 stayed where the potentials put them, and those tagged 2 moved as one body. The undoped stacks' and crystalline oxides' values were calculated beforehand in our DFT code, with the same PAW files. A threshold shift is the vacuum step of a blank, which is the same stack with a layer of HfO₂, less this stack's. The learned potential is poor for open 4f shells, so it melted La in place of Nd, and only the DFT relaxation tells the two apart. There Nd is trivalent, with its 4f electrons held in the core, so their levels are left out of the gap.", "check_against_measurements": "This method missed its check: for six elements, differences between mean shifts were 0.32 V off, where 0.25 was allowed and predicting no change gives 0.44. That supports a large change's direction, and not its size. The other quantities are unchecked. No measured shift was compared for Mo. No measured shift was compared for Nd.", "limits": "There is no silicon channel, gate metal or fixed charge, and the layer was put at the interface by hand. The potentials have no explicit long-range electrostatics. PET-MAD's energies favour large dipoles more than r²SCAN's do, so it probably exaggerates differences between layers. The slab's free faces can set its gap. The melt's height is fixed by an assumed volume for each oxide, which the added thickness mostly repeats.", "note": "This is one small glass. Its step scatters from glass to glass by 0.6 to 1.2 V, depending on the layer, so only the mean of many is a prediction. A state's shares are as our DFT code divides it among the atoms, and another division would give other shares.", "caution": "Some of these results are doubtful; see the notes after them.", "zero_of_the_shifts": "The blank only adds HfO₂ to HfO₂, which should shift nothing, yet its vacuum step lies 0.26 ± 0.05 V from that of the stack with no layer, for an unknown cause. So the zero of these shifts is unsure by about that much, and those from the blank were mostly more negative than the measured ones.", "threshold_shift_of_all_cells_V": {"mean": -0.444, "standard_error": 0.076, "cells": 126, "mean_from_the_stack_with_no_layer": -0.181}, "r2SCAN": {"vacuum_step_hafnia_less_silica_eV": -1.11, "slab_gap_eV": 3.133, "highest_filled_state_shares": {"O": 0.95, "Si": 0.0, "Hf": 0.04, "Mo": 0.0, "Nd": 0.0}, "lowest_empty_state_shares": {"O": 0.4, "Si": 0.0, "Hf": 0.01, "Mo": 0.56, "Nd": 0.03}, "threshold_shift_V": -0.517, "largest_force_left_eV_per_angstrom": 0.084, "dopants": {"Mo": {"effective_coordination_number": 4.44, "oxygen_bond_angstrom": 1.818, "share_of_its_oxygens_on_Si": 0.11, "share_of_its_oxygens_on_Hf": 0.44}, "Nd": {"effective_coordination_number": 5.01, "oxygen_bond_angstrom": 2.362, "share_of_its_oxygens_on_Si": 0.36, "share_of_its_oxygens_on_Hf": 0.57}}, "Si_O_Si_bridges": 41, "oxygens_on_one_Si": 14, "O_O_bonds": 0}, "structure_from_the_learned_potentials": {"cell_angstrom": [10.5, 10.5, 30.0], "elements": "O O O Si O Si Si Si O O O O O O Si O Si Si O O O O O O Si O Si O O Si Si Si O Si O O O Si Si O O O O O O O O Si O O O Si O Si O O O O O O Si O Si O Si O Si O Si O Si O O O O O O O Hf O O O O O O Hf Hf Hf O Hf O Hf O O Hf O O O O O O O O O O Hf O O Hf O O O O Hf O Hf Hf O O O O Hf O Hf O O Hf O O O Hf Hf O O Hf Hf Hf Hf O Hf Hf O O Hf Mo O O Nd O Nd O O O O O O Nd Mo Nd Nd O O O Nd O O O", "tags": "10100011111111100111100011000101010111110011101110101110000000100111000011211211212212221111122212121121122211221111222221211221111121222221222111111111111111111111111", "positions_angstrom": [[7.108, 9.059, 12.218], [4.009, 0.845, 5.914], [2.806, 1.925, 13.423], [4.506, 9.771, 6.029], [3.148, 3.468, 6.381], [2.521, 4.906, 6.978], [4.976, 4.961, 8.271], [8.96, 2.983, 9.396], [7.885, 0.774, 11.18], [9.544, 4.937, 11.737], [9.867, 2.506, 12.999], [7.737, 8.177, 14.844], [5.457, 5.048, 9.804], [9.055, 7.304, 12.616], [6.57, 1.922, 14.456], [4.399, 2.02, 8.274], [7.486, 9.611, 6.22], [4.095, 1.563, 9.842], [4.58, 10.479, 13.068], [3.467, 0.075, 9.873], [9.924, 9.319, 14.122], [7.993, 0.663, 6.079], [10.472, 0.589, 6.463], [8.596, 8.468, 5.806], [7.581, 9.693, 10.824], [10.288, 7.011, 10.313], [9.773, 7.464, 6.362], [3.448, 8.718, 5.318], [9.188, 4.302, 8.491], [3.798, 0.807, 14.192], [3.411, 1.947, 6.976], [9.138, 6.438, 11.27], [0.634, 7.739, 5.472], [10.321, 3.535, 11.879], [2.069, 1.305, 7.635], [1.603, 10.459, 11.74], [3.777, 4.268, 12.685], [9.148, 7.856, 14.126], [2.845, 3.046, 12.215], [7.646, 3.154, 10.36], [2.666, 6.396, 6.27], [0.243, 10.16, 8.859], [9.018, 9.153, 10.299], [3.101, 2.535, 10.693], [1.416, 3.891, 12.083], [9.349, 5.873, 6.289], [6.182, 9.7, 9.983], [2.516, 9.586, 10.777], [1.599, 8.464, 9.988], [8.902, 1.745, 8.357], [5.489, 1.722, 10.627], [9.834, 4.478, 7.003], [5.802, 4.746, 7.027], [6.884, 2.08, 11.313], [10.2, 2.742, 10.432], [1.863, 9.152, 7.158], [10.144, 7.732, 7.939], [6.03, 9.548, 5.447], [9.42, 3.087, 6.197], [0.948, 4.583, 7.152], [9.185, 1.55, 6.757], [3.348, 5.159, 8.335], [6.102, 6.477, 10.295], [7.209, 9.273, 7.783], [2.166, 7.961, 6.043], [6.701, 2.419, 12.883], [10.455, 8.508, 9.395], [7.686, 6.443, 10.513], [1.078, 0.036, 7.519], [4.611, 9.432, 7.626], [5.838, 8.989, 8.581], [5.655, 7.423, 8.97], [8.033, 7.665, 20.328], [10.297, 4.698, 17.021], [1.646, 4.378, 24.63], [5.416, 5.534, 15.769], [3.268, 9.93, 19.155], [4.085, 0.869, 24.68], [5.242, 8.633, 12.763], [7.486, 5.462, 17.232], [1.681, 2.632, 22.673], [6.072, 0.83, 20.968], [1.645, 0.878, 24.626], [6.897, 7.873, 24.631], [5.544, 7.939, 21.018], [5.522, 4.372, 23.157], [0.274, 4.375, 23.154], [8.19, 6.121, 24.254], [2.686, 4.862, 19.731], [4.432, 3.992, 19.332], [3.522, 8.574, 11.577], [1.371, 6.147, 20.474], [4.379, 3.916, 17.253], [4.087, 4.371, 24.681], [5.522, 0.87, 23.158], [9.335, 0.874, 24.682], [0.779, 9.527, 18.844], [1.683, 9.623, 22.672], [5.35, 6.135, 18.988], [9.338, 4.373, 24.68], [9.139, 8.164, 17.384], [0.512, 4.372, 21.087], [9.654, 2.626, 22.864], [1.249, 8.61, 16.327], [0.911, 0.894, 20.998], [8.189, 9.621, 24.256], [9.659, 9.626, 22.867], [4.406, 2.621, 22.867], [6.839, 9.567, 20.462], [7.518, 0.713, 14.83], [6.932, 6.124, 22.671], [9.657, 6.124, 22.861], [0.363, 8.048, 21.036], [1.828, 9.565, 20.548], [3.47, 2.373, 19.91], [9.571, 8.432, 19.329], [8.188, 2.623, 24.257], [4.407, 9.62, 22.864], [6.933, 9.618, 22.674], [6.897, 4.375, 24.627], [1.647, 7.872, 24.624], [1.658, 2.739, 20.524], [1.683, 6.12, 22.668], [0.254, 6.704, 16.788], [0.854, 0.882, 16.886], [4.407, 6.121, 22.864], [0.271, 0.877, 23.157], [2.801, 7.665, 20.389], [8.558, 10.202, 19.656], [5.588, 4.333, 21.0], [2.945, 7.89, 15.33], [2.173, 10.054, 17.365], [9.339, 7.871, 24.677], [4.881, 8.089, 14.617], [0.274, 7.872, 23.152], [5.525, 7.87, 23.157], [2.938, 6.12, 24.253], [2.937, 2.622, 24.256], [4.087, 7.87, 24.681], [6.833, 6.034, 20.534], [2.938, 9.62, 24.255], [6.931, 2.621, 22.674], [6.894, 0.872, 24.627], [4.394, 7.985, 19.163], [6.29, 4.266, 16.816], [5.304, 6.834, 11.642], [0.586, 2.741, 18.814], [9.273, 10.346, 16.173], [6.916, 3.221, 15.459], [6.435, 7.629, 16.522], [4.957, 1.79, 14.848], [2.155, 6.203, 16.208], [3.838, 8.18, 17.176], [8.182, 4.707, 20.281], [2.681, 6.747, 13.68], [3.102, 10.327, 15.322], [2.776, 6.279, 11.576], [0.232, 2.957, 17.052], [10.066, 0.347, 12.364], [3.289, 4.467, 15.114], [9.952, 6.764, 14.993], [6.05, 9.031, 18.66], [1.552, 3.12, 15.856], [7.681, 2.578, 20.388], [0.298, 6.676, 18.864], [6.391, 3.322, 18.45], [9.172, 2.224, 16.692]]}, "structure_after_r2SCAN": {"cell_angstrom": [10.5, 10.5, 30.0], "elements": "O O O Si O Si Si Si O O O O O O Si O Si Si O O O O O O Si O Si O O Si Si Si O Si O O O Si Si O O O O O O O O Si O O O Si O Si O O O O O O Si O Si O Si O Si O Si O Si O O O O O O O Hf O O O O O O Hf Hf Hf O Hf O Hf O O Hf O O O O O O O O O O Hf O O Hf O O O O Hf O Hf Hf O O O O Hf O Hf O O Hf O O O Hf Hf O O Hf Hf Hf Hf O Hf Hf O O Hf Mo O O Nd O Nd O O O O O O Nd Mo Nd Nd O O O Nd O O O", "tags": "10100011111111100111100011000101010111110011101110101110000000100111000011211211212212221111122212121121122211221111222221211221111121222221222111111111111111111111111", "positions_angstrom": [[7.156, 9.263, 12.206], [4.009, 0.845, 5.914], [2.762, 2.141, 13.242], [4.506, 9.771, 6.029], [3.148, 3.468, 6.381], [2.521, 4.906, 6.978], [4.968, 4.935, 8.354], [8.913, 3.001, 9.377], [7.87, 0.898, 11.045], [9.444, 5.012, 11.768], [9.991, 2.629, 13.036], [7.697, 8.473, 14.722], [5.364, 5.108, 9.904], [8.964, 7.454, 12.541], [6.528, 2.258, 14.352], [4.399, 2.02, 8.274], [7.486, 9.611, 6.22], [4.047, 1.611, 9.826], [4.627, 10.754, 12.916], [3.422, 0.127, 9.839], [9.818, 9.651, 13.894], [7.993, 0.663, 6.079], [10.472, 0.589, 6.463], [8.596, 8.468, 5.806], [7.588, 9.795, 10.77], [10.261, 7.051, 10.312], [9.773, 7.464, 6.362], [3.448, 8.718, 5.318], [9.188, 4.302, 8.491], [3.815, 1.11, 14.001], [3.411, 1.947, 6.976], [9.09, 6.512, 11.266], [0.634, 7.739, 5.472], [10.308, 3.668, 11.882], [2.069, 1.305, 7.635], [1.585, 10.546, 11.712], [3.767, 4.465, 12.511], [9.081, 8.167, 13.985], [2.811, 3.258, 12.059], [7.547, 3.244, 10.226], [2.666, 6.396, 6.27], [0.243, 10.16, 8.859], [9.009, 9.225, 10.254], [3.048, 2.659, 10.565], [1.393, 4.117, 11.898], [9.349, 5.873, 6.289], [6.158, 9.722, 9.976], [2.481, 9.658, 10.764], [1.598, 8.486, 10.003], [8.902, 1.745, 8.357], [5.426, 1.767, 10.628], [9.834, 4.478, 7.003], [5.857, 4.67, 7.163], [6.838, 2.184, 11.221], [10.099, 2.777, 10.482], [1.863, 9.152, 7.158], [10.144, 7.732, 7.939], [6.03, 9.548, 5.447], [9.42, 3.087, 6.197], [0.948, 4.583, 7.152], [9.185, 1.55, 6.757], [3.348, 5.159, 8.335], [6.08, 6.53, 10.322], [7.209, 9.273, 7.783], [2.166, 7.961, 6.043], [6.747, 2.625, 12.76], [10.445, 8.518, 9.397], [7.664, 6.468, 10.47], [1.078, 0.036, 7.519], [4.611, 9.432, 7.626], [5.838, 8.989, 8.581], [5.655, 7.423, 8.97], [8.069, 8.326, 20.118], [10.234, 5.121, 16.879], [1.711, 5.028, 24.35], [5.388, 5.983, 15.535], [3.283, 10.497, 18.825], [4.15, 1.519, 24.4], [5.271, 8.884, 12.69], [7.526, 5.955, 16.905], [1.746, 3.281, 22.394], [6.099, 1.463, 20.693], [1.71, 1.528, 24.347], [6.963, 8.522, 24.351], [5.582, 8.582, 20.753], [5.588, 5.022, 22.877], [0.339, 5.024, 22.875], [8.256, 6.771, 23.975], [2.763, 5.569, 19.416], [4.472, 4.632, 19.056], [3.506, 8.708, 11.596], [1.431, 6.782, 20.223], [4.399, 4.388, 17.018], [4.153, 5.021, 24.401], [5.587, 1.52, 22.878], [9.4, 1.524, 24.403], [0.771, 10.162, 18.584], [1.748, 10.272, 22.393], [5.475, 6.762, 18.704], [9.403, 5.023, 24.401], [9.13, 8.718, 17.159], [0.586, 4.998, 20.797], [9.719, 3.276, 22.585], [1.288, 8.986, 16.148], [0.952, 1.536, 20.727], [8.254, 10.271, 23.976], [9.724, 10.276, 22.587], [4.471, 3.271, 22.588], [6.874, 10.209, 20.166], [7.384, 1.025, 14.839], [6.998, 6.773, 22.392], [9.722, 6.773, 22.582], [0.404, 8.706, 20.767], [1.857, 10.203, 20.263], [3.549, 3.045, 19.734], [9.592, 9.054, 19.078], [8.253, 3.273, 23.978], [4.472, 10.27, 22.585], [6.999, 10.267, 22.394], [6.962, 5.025, 24.348], [1.712, 8.522, 24.344], [1.703, 3.363, 20.242], [1.748, 6.77, 22.389], [0.251, 7.104, 16.627], [0.833, 1.328, 16.461], [4.473, 6.77, 22.585], [0.336, 1.526, 22.878], [2.837, 8.317, 20.183], [8.577, 10.845, 19.353], [5.677, 4.956, 20.717], [2.967, 8.171, 15.247], [2.141, 10.554, 17.055], [9.404, 8.521, 24.397], [4.885, 8.448, 14.524], [0.339, 8.522, 22.873], [5.591, 8.52, 22.878], [3.003, 6.77, 23.973], [3.002, 3.272, 23.976], [4.152, 8.52, 24.401], [6.925, 6.652, 20.264], [3.004, 10.269, 23.975], [6.996, 3.271, 22.395], [6.959, 1.521, 24.348], [4.43, 8.586, 18.964], [6.325, 4.747, 16.541], [5.314, 7.004, 11.643], [0.808, 3.183, 18.446], [9.245, 10.765, 15.924], [6.897, 3.639, 15.202], [6.376, 8.051, 16.41], [4.902, 2.168, 14.662], [2.141, 6.533, 16.137], [3.906, 8.506, 16.999], [8.258, 5.343, 19.981], [2.792, 6.863, 13.66], [3.137, 10.662, 15.143], [2.859, 6.453, 11.54], [0.21, 3.398, 16.748], [10.048, 0.573, 12.145], [3.296, 4.845, 14.933], [10.0, 7.153, 14.83], [6.069, 9.635, 18.38], [1.427, 3.638, 15.465], [7.625, 3.216, 20.12], [0.285, 7.274, 18.665], [6.425, 3.87, 18.207], [9.142, 2.627, 16.51]]}, "notes_on_the_results": {"known_limit": "Where our DFT code holds a lanthanide's 4f shell in the core, it uses pslibrary's PAW files with an added f projector. That projector was set by agreement with VASP, so a repeat in VASP isn't wholly independent. "}, "run_times": ["melt and quench of 2 cells with the learned potential PET-MAD, 64 runs (167 atoms): 3,159 to 6,174 s each on 4 vCPUs (AMD EPYC).", "r²SCAN relaxation in our DFT code, 128 runs (167 atoms): 173 to 892 s each on 16 vCPUs (AMD EPYC, Intel Xeon).", "HSE06 single point in our DFT code, 4 runs (167 atoms): 528 to 905 s each on 16 vCPUs (AMD EPYC)."]}